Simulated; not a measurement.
{"material": "amorphous Al₆₂Mg₂₃Si₁₅ oxide", "family": "silicate glasses and oxynitrides", "design": {"base": "Al", "second": "Si", "second_percent": 15, "third": "Mg", "third_percent": 23, "fourth": null, "fourth_percent": 0, "nitrogen": 0}, "nominal_atomic_percent": {"Al": 25.2, "Mg": 9.35, "O": 59.35, "Si": 6.1}, "method": "One cell of this glass, which learned potentials quenched from the melt and DFT then relaxed. One cell's values scatter about the glass's. Springs kept the hot anions from pairing. So fast a quench leaves more disorder than a real glass has, and the composition may really crystallise or unmix. VASP then calculated the cells in r²SCAN+rVV10 at one k-point, without spin. A cell counts as relaxed if no force is over 0.15 eV/Å. A learned potential proposes how the ions follow a strain or a field, and directions in which it slides are pinned. That can leave one cell's modulus a fifth too high. The moduli are Voigt's averages, an upper bound. Neighbours are counted within 1.32 times the cation's usual distance to its three nearest anions, and their means are over the cations. The mean bond length averages each kind of bond's median. The formation energy is from the elements' crystals and molecules, whose runs had their own cutoff and k-meshes, with no correction. The electrons' responses are plain r²SCAN's. The spectrum is of independent electrons on a finer mesh, with the empty bands raised by HSE06's shift. Tauc's line is fitted where α is 30,000 to 200,000 per cm, and no gap is given where it ends well below the cells' lowest transitions. The index is at 633 nm, from ε∞ in a finite field, with that spectrum's dispersion.", "check_against_measurements": {"summary": "Against measurements on dense films and bulk glasses of oxides and oxynitrides, this method's mean error, and its root-mean-square error in a change, were: density 1% low and 5% (45 cases); Young's modulus 18% low and 21% (29 cases); index 1% high and 3% (34 cases); dielectric constant κ 3% low and 37% (76 cases); Tauc gap 13% low and 23% (31 cases, and 1 with no value). Over amorphous materials of all sorts, they were 1% high and 2% for 50 bond lengths, and 1% high and 13% for 53 coordination numbers. No formation energy or thermal conductivity was compared.", "properties": {"density": {"bar": "met", "least_change_taken_as_resolved": "12%"}, "Young's modulus": {"bar": "missed, with an error in a change of 21% (23% among films), against a bar of 11% and 64% for predicting no change", "least_change_taken_as_resolved": "26%"}, "refractive index": {"bar": "missed, with an error in a change of 4.1% among films, against a bar of 3.5% and 19% for predicting no change", "least_change_taken_as_resolved": "7%"}, "dielectric constant κ": {"bar": "missed, with an error in a change of 37% (45% among films), against a bar of 15% and 90% for predicting no change", "least_change_taken_as_resolved": "45%"}, "Tauc gap": {"bar": "missed, with an error in a change of 23%, against a bar of 9% and 39% for predicting no change", "least_change_taken_as_resolved": "26%"}, "mean bond length": {"bar": "missed, with an error in a change of 2.7% among films, against a bar of 2% and 22% for predicting no change", "least_change_taken_as_resolved": "4%"}, "mean coordination number": {"bar": "missed, with an error in a change of 13% (15% among films), against a bar of 10% and 69% for predicting no change", "least_change_taken_as_resolved": "17%"}}}, "atoms_in_the_cell": {"Al": 26, "Mg": 10, "O": 61, "Si": 6}, "density_g_per_cm3": 2.975, "youngs_modulus_gpa": 137.953, "mean_coordination": 4.5, "mean_bond_length_angstrom": 1.836, "formation_energy_ev_per_atom": -3.137, "static_dielectric_constant": 7.662, "refractive_index": 1.636, "tauc_gap_ev": 5.339, "bulk_modulus_gpa": 105.228, "shear_modulus_gpa": 53.825, "electronic_dielectric_constant": 2.637, "hse06_gap_between_levels_at_gamma_ev": 5.555, "failures": [], "structure_from_the_learned_potential": {"cubic_cell_side_angstrom": 10.534, "positions_angstrom": {"Al": [[2.766, 9.782, 5.768], [1.106, 3.232, 9.835], [3.521, 4.771, 3.628], [0.759, 7.457, 6.636], [7.683, 2.052, 2.987], [5.226, 8.428, 0.035], [4.046, 3.452, 10.035], [7.238, 9.759, 9.106], [6.191, 2.208, 8.267], [7.657, 6.849, 1.645], [4.199, 7.522, 5.941], [5.474, 3.484, 2.237], [5.828, 9.421, 4.447], [0.22, 4.097, 7.089], [6.538, 1.218, 0.663], [6.946, 9.435, 1.981], [6.37, 6.003, 4.302], [9.167, 1.348, 9.321], [3.644, 9.383, 2.699], [8.965, 10.269, 4.022], [0.59, 6.266, 9.247], [9.628, 8.822, 0.081], [3.267, 1.95, 1.725], [8.024, 6.791, 9.35], [1.309, 0.627, 3.488], [7.529, 4.631, 7.23]], "Mg": [[6.819, 7.78, 7.009], [7.006, 4.089, 10.436], [2.482, 8.758, 10.275], [8.963, 2.15, 6.112], [0.942, 5.419, 1.69], [3.043, 2.157, 7.311], [4.483, 6.248, 1.433], [9.644, 6.225, 3.808], [4.67, 4.734, 6.42], [2.05, 6.838, 4.172]], "O": [[8.88, 10.176, 9.809], [2.082, 4.341, 4.581], [2.737, 5.835, 2.413], [2.409, 8.074, 6.249], [4.238, 6.37, 7.424], [4.471, 2.331, 8.744], [0.682, 4.917, 10.339], [9.73, 7.324, 9.665], [4.952, 1.838, 1.083], [2.019, 8.573, 3.136], [7.896, 6.285, 7.709], [6.46, 4.016, 8.495], [5.331, 5.141, 3.105], [0.022, 7.151, 2.287], [10.295, 2.23, 10.184], [6.012, 7.597, 5.118], [6.095, 7.642, 1.536], [8.011, 9.262, 7.506], [3.256, 4.72, 9.106], [3.787, 3.181, 2.856], [6.772, 8.059, 9.347], [2.16, 7.125, 9.202], [4.441, 2.815, 5.953], [10.447, 9.992, 2.966], [8.77, 1.495, 4.213], [10.425, 4.583, 3.129], [3.379, 0.181, 7.188], [6.556, 5.01, 5.764], [5.1, 4.343, 0.627], [0.749, 9.051, 0.693], [7.55, 9.302, 3.739], [0.008, 3.297, 5.5], [6.923, 2.301, 6.561], [0.53, 5.846, 7.526], [9.489, 0.873, 7.606], [0.294, 6.939, 5.07], [9.051, 3.764, 7.424], [5.357, 9.859, 2.766], [7.809, 6.229, 3.282], [3.741, 8.484, 1.181], [7.184, 3.106, 1.647], [2.712, 0.407, 2.376], [1.374, 3.121, 8.032], [7.64, 0.637, 1.936], [1.721, 0.397, 5.117], [5.055, 8.75, 7.03], [5.986, 0.288, 8.255], [6.237, 2.584, 3.903], [3.978, 9.044, 4.628], [4.589, 6.799, 10.04], [7.395, 1.868, 9.684], [1.008, 2.281, 3.142], [9.613, 9.827, 5.52], [8.445, 8.448, 1.322], [6.313, 9.996, 0.224], [4.085, 9.4, 9.373], [2.551, 2.744, 0.28], [0.132, 8.809, 7.602], [3.846, 6.048, 4.947], [5.698, 0.419, 5.31], [7.834, 5.796, 0.245]], "Si": [[9.492, 9.811, 7.09], [5.766, 2.008, 5.386], [3.592, 6.267, 8.914], [0.646, 8.632, 2.305], [0.752, 3.58, 4.07], [4.607, 9.978, 7.967]]}}, "structure_relaxed_by_dft": {"cubic_cell_side_angstrom": 10.526, "positions_angstrom": {"Al": [[2.758, 9.773, 5.764], [1.11, 3.226, 9.825], [3.518, 4.755, 3.629], [0.76, 7.455, 6.634], [7.695, 2.07, 2.975], [5.231, 8.416, 0.039], [4.038, 3.452, 10.01], [7.232, 9.756, 9.102], [6.185, 2.203, 8.256], [7.66, 6.846, 1.651], [4.195, 7.519, 5.929], [5.464, 3.47, 2.232], [5.825, 9.413, 4.444], [0.218, 4.096, 7.083], [6.54, 1.219, 0.666], [6.943, 9.428, 1.982], [6.361, 5.992, 4.299], [9.159, 1.347, 9.324], [3.641, 9.371, 2.703], [8.954, 10.269, 4.009], [0.597, 6.265, 9.241], [9.624, 8.817, 0.082], [3.269, 1.94, 1.719], [8.019, 6.795, 9.343], [1.303, 0.63, 3.476], [7.524, 4.632, 7.229]], "Mg": [[6.801, 7.774, 7.011], [6.984, 4.106, 10.43], [2.483, 8.769, 10.276], [8.954, 2.147, 6.109], [0.931, 5.408, 1.686], [3.035, 2.154, 7.286], [4.469, 6.246, 1.44], [9.632, 6.217, 3.814], [4.673, 4.733, 6.436], [2.042, 6.811, 4.17]], "O": [[8.873, 10.167, 9.805], [2.073, 4.344, 4.583], [2.724, 5.817, 2.412], [2.407, 8.065, 6.245], [4.253, 6.384, 7.42], [4.463, 2.33, 8.723], [0.687, 4.91, 10.327], [9.728, 7.319, 9.658], [4.954, 1.832, 1.087], [2.018, 8.558, 3.142], [7.888, 6.286, 7.703], [6.452, 4.014, 8.489], [5.325, 5.131, 3.1], [0.018, 7.139, 2.293], [10.308, 2.207, 10.185], [6.004, 7.584, 5.108], [6.097, 7.634, 1.542], [8.003, 9.252, 7.503], [3.26, 4.718, 9.078], [3.779, 3.169, 2.853], [6.76, 8.055, 9.339], [2.165, 7.126, 9.201], [4.436, 2.822, 5.932], [10.44, 9.987, 2.966], [8.767, 1.504, 4.208], [10.408, 4.58, 3.127], [3.372, 0.182, 7.181], [6.56, 4.997, 5.759], [5.084, 4.335, 0.621], [0.752, 9.044, 0.699], [7.542, 9.291, 3.742], [10.52, 3.298, 5.497], [6.916, 2.298, 6.553], [0.535, 5.843, 7.522], [9.477, 0.875, 7.61], [0.291, 6.93, 5.072], [9.043, 3.764, 7.429], [5.352, 9.843, 2.764], [7.801, 6.22, 3.284], [3.739, 8.468, 1.186], [7.178, 3.107, 1.632], [2.707, 0.4, 2.367], [1.375, 3.119, 8.022], [7.64, 0.639, 1.942], [1.727, 0.405, 5.104], [5.052, 8.751, 7.017], [5.984, 0.292, 8.251], [6.238, 2.585, 3.889], [3.971, 9.034, 4.623], [4.598, 6.786, 10.039], [7.391, 1.857, 9.673], [1.006, 2.283, 3.136], [9.597, 9.837, 5.513], [8.442, 8.446, 1.325], [6.313, 9.986, 0.232], [4.087, 9.389, 9.371], [2.555, 2.734, 0.271], [0.139, 8.813, 7.593], [3.849, 6.035, 4.946], [5.684, 0.419, 5.305], [7.828, 5.801, 0.246]], "Si": [[9.48, 9.809, 7.085], [5.762, 2.009, 5.372], [3.598, 6.27, 8.907], [0.644, 8.623, 2.312], [0.743, 3.577, 4.07], [4.601, 9.976, 7.962]]}}, "run_times": ["melt and quench on the learned potential PET-MAD-S 1.6 (with VASP's single points, to correct its pressure), 6 runs (96 to 103 atoms): 4,538 to 5,145 s each on 4 vCPUs (AMD EPYC).", "r²SCAN+rVV10 relaxation in VASP, 6 runs (96 to 103 atoms): 236 to 518 s each on 16 vCPUs (AMD EPYC).", "r²SCAN response to a field in VASP, 4 runs (96 to 103 atoms): 493 to 792 s each on 16 vCPUs (AMD EPYC, Intel Xeon).", "r²SCAN+rVV10 force constants in VASP, 4 runs (96 to 103 atoms): 438 to 953 s each on 16 vCPUs (AMD EPYC).", "r²SCAN+rVV10 elastic constants in VASP, 5 runs (96 to 103 atoms): 640 to 912 s each on 16 vCPUs (AMD EPYC, Intel Xeon).", "HSE06 levels in VASP, 4 runs (96 to 103 atoms): 115 to 197 s each on 16 vCPUs (AMD EPYC).", "r²SCAN optical spectrum in VASP, 4 runs (96 to 103 atoms): 392 to 685 s each on 16 vCPUs (AMD EPYC).", "r²SCAN+rVV10 elastic constants in VASP, with no result: 782 s on 16 vCPUs (AMD EPYC)."]}